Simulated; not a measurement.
{"property": "energy of a planar fault", "host": "Cu", "host_structure": "fcc", "fault": "coherent twin boundary on (1 1 1)", "series": ["The coherent twin boundary on (1 1 1) in fcc crystals", "Planar faults in fcc Cu"], "definition": "The energy is the excess over the perfect crystal, for each unit of the fault's area.", "method": "r²SCAN, with plane waves and PAW, in a periodic cell of 16 atoms with no vacuum, and two boundaries in its 33 Å. The stacking defines the structure, so none was searched for. The atoms and the cell relaxed along the normal, keeping the threefold symmetry. The plane waves faded out smoothly about a cutoff of 450 eV, with Gaussian smearing of 0.2 eV, and energies are taken to zero width. It was relaxed on 24×24×2 k-points, and its energy is on 44×44×4. The DFT code's search for lower electronic states ran on each final structure, and included magnetic ones. PBEsol, RPBE and LDA repeated it as single points on r²SCAN's structures, at 360, 360 and 360 eV. The structures were scaled by 0.997 for PBEsol, 1.027 for RPBE and 0.984 for LDA, which brings the pure host to that functional's own volume. There is no spin–orbit coupling, and no vibration or temperature. Neighbours are listed out to 3.08 Å, or to 1.22 times the nearest one's distance if that is more.", "known_errors": "Against measured intrinsic faults in eight fcc metals, three of them from compilations, the median error was 7% (11 mJ/m²) in r²SCAN, 9% in PBEsol and 21% in RPBE. Other stackings weren't checked, nor any hcp metal but Co. Cells half as long again moved 14 faults' energies by 1.2 mJ/m² (0.5%) on average, and at most by 9 (2.5%). A metal's expansion is an estimate, corrected by the finer mesh's stress and a guessed stiffness, and can differ by 0.05 Å from its relaxed structure's.", "fault_energy_mJ_per_m2": {"r2SCAN": 24.3, "PBEsol": 22.5, "RPBE": 19.8, "LDA": 23.8}, "agreement": "The methods agree on the sign. They span 4.5, or 20% of their mean size.", "at_the_fault_r2SCAN": {"energy_for_each_cell_of_the_plane_meV": 8.4, "area_of_that_cell_ang2": 5.54, "on_the_coarser_mesh_mJ_per_m2": 14.6, "expansion_along_the_normal_ang": 0.01, "before_relaxing_mJ_per_m2": 24.5, "layers_by_cubic_or_hexagonal_stacking": "cccchccccccchccc", "nearest_inequivalent_atoms": [{"element": "Cu", "height_ang": -4.13, "stacking": "cubic", "neighbours_ang": "12 Cu at 2.528", "bader_charge_e": 0.0}, {"element": "Cu", "height_ang": -2.07, "stacking": "cubic", "neighbours_ang": "9 Cu at 2.528, 3 Cu at 2.532", "bader_charge_e": 0.0}, {"element": "Cu", "height_ang": 0.0, "stacking": "hexagonal", "neighbours_ang": "12 Cu at 2.530", "bader_charge_e": 0.0}]}, "perfect_crystal_r2SCAN": {"space_group": "Fm-3m (225)", "unstrained_cell_to_which_the_indices_refer": {"a_ang": 3.576, "b_ang": 3.576, "c_ang": 3.576, "alpha": 90.0, "beta": 90.0, "gamma": 90.0}, "bulk_modulus_at_fixed_shape_and_sites_GPa": 162, "atoms": [{"element": "Cu", "neighbours_ang": "12 Cu at 2.528", "bader_charge_e": 0.0}]}, "structure_r2SCAN": {"space_group": "P6_3/mmc (194)", "cell_ang": [[2.528, 0.0, 0.0], [1.264, 2.19, 0.0], [0.0, 0.0, 33.043]], "atoms_ang": ["Cu 0.000 0.000 -0.006", "Cu 2.528 1.460 2.059", "Cu 1.264 0.730 4.123", "Cu 0.000 0.000 6.187", "Cu 2.528 1.460 8.255", "Cu 0.000 0.000 10.324", "Cu 1.264 0.730 12.387", "Cu 2.528 1.460 14.451", "Cu 0.000 0.000 16.516", "Cu 1.264 0.730 18.580", "Cu 2.528 1.460 20.645", "Cu 0.000 0.000 22.708", "Cu 1.264 0.730 24.776", "Cu 0.000 0.000 26.845", "Cu 2.528 1.460 28.908", "Cu 1.264 0.730 30.972"]}, "run_times": ["r²SCAN relaxation of the perfect crystal, in the DFT code (1 atoms): 12 s on 8 vCPUs (AMD EPYC).", "r²SCAN relaxation of a fault, with single points of it and of the perfect crystal, in the DFT code (16 atoms): 181 s on 32 vCPUs (AMD EPYC).", "PBEsol search for the perfect crystal's volume, in the DFT code (1 atoms): 4 s on 8 vCPUs (AMD EPYC).", "PBEsol single points on r²SCAN's structures, in the DFT code (16 atoms): 119 s on 16 vCPUs (AMD EPYC).", "RPBE search for the perfect crystal's volume, in the DFT code (1 atoms): 6 s on 8 vCPUs (AMD EPYC).", "RPBE single points on r²SCAN's structures, in the DFT code (16 atoms): 149 s on 16 vCPUs (AMD EPYC).", "LDA search for the perfect crystal's volume, in the DFT code (1 atoms): 4 s on 8 vCPUs (AMD EPYC).", "LDA single points on r²SCAN's structures, in the DFT code (16 atoms): 115 s on 16 vCPUs (AMD EPYC)."]}